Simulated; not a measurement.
{"series": "Wet etching by peracetic acid, as an oxidant, with 3 further water molecules: MH with three M′H₃ groups, one of which leaves", "what_changes": "the elements M and M′", "about": "These values are gathered from the members' own records, and the series may have further members that aren't given here. A pair of members is compared in the methods that have both. The methods disagree on it if two put it in opposite orders, each by more than any stated margin, and it's otherwise too close to tell if one is within that margin. Signs are counted likewise. A percentage is null where the mean size is within the margin. Agreement between methods doesn't show that they're right.", "quantities": [{"quantity": "the free-energy barrier at 25 °C, in kJ/mol, as the largest rise from the separate reactants, their complex or an intermediate", "methods_and_checks": ["Each cluster is a free molecule, whose name gives the bond that breaks after a dash, or as atoms 1 and 2 of its SMILES, and one step's rate isn't a film's etch rate. The functionals' values are def2-TZVPD single points by PySCF 2.15.1, in SMD water unless another continuum is named, on B3LYP-D4's structures, which a learned potential proposed, and with B3LYP-D4's vibrations. Any CCSD(T) is Psi4 1.11's DLPNO, with MP2's correction to the basis limit and ωB97M-V's solvation. The separate reactants are the cluster alone, and the etchant with its waters, each at 1 mol/L but for water, which is pure. Every method's barrier is along the path whose top is the lowest found by ωB97M-V, though it may start from a minimum beside that path, and every method's highest free energy is on that same path, which needn't be the lowest by the other methods. These calculations missed their check against measurements. ωB97M-V's barriers are 13 kJ/mol (17%) off on average for molecules in water, and order 49 of 53 clearly different pairs rightly, but its differences are about as far off as the measured ones are large. Against films' etch rates it's 27 kJ/mol (30%) off for Si, Ge and their compounds, and 44 (54%) too low for metals' oxides. It orders only 24 of 35 clear pairs of films rightly, and wrongly makes nitride faster than silica in dilute HF, and Ge slower than Si in H₂O₂.", "In our oxidations by peroxides, ωB97M-V is on average 14 kJ/mol (about 12% of the barrier) above CCSD(T) at 100 highest saddles whose O–O is over 1.7 Å, by up to 49, but on average level with it at 292 shorter ones. So a barrier with a long O–O is probably too high, and its choice between two mechanisms with unlike O–O lengths is unreliable.", "The products' complex is the lowest oxidised form that was found, which may lie further steps beyond the last saddle."], "members": [{"member": "SiH(SiH₃)₂–SiH₃", "note": "Oxidation in one step.", "ωB97M-V": 108.2, "PBE0-D3(BJ)": 95.0, "r²SCAN-D4": 67.4, "LC-ωPBE-D3(BJ)": 125.2, "CCSD(T)": 110.8, "ωB97M-V in C-PCM": 121.2}, {"member": "SiH(GeH₃)₂–GeH₃", "note": "Oxidation in several steps.", "ωB97M-V": 121.2, "PBE0-D3(BJ)": 106.7, "r²SCAN-D4": 83.9, "LC-ωPBE-D3(BJ)": 141.7, "ωB97M-V in C-PCM": 131.5}, {"member": "GeH(SiH₃)₂–SiH₃", "note": "Oxidation in one step.", "ωB97M-V": 107.1, "PBE0-D3(BJ)": 92.9, "r²SCAN-D4": 66.7, "LC-ωPBE-D3(BJ)": 123.0, "ωB97M-V in C-PCM": 121.5}, {"member": "GeH(GeH₃)₂–GeH₃", "note": "Oxidation in one step. Its record lists a doubt.", "ωB97M-V": 147.5, "PBE0-D3(BJ)": 126.7, "r²SCAN-D4": 89.4, "LC-ωPBE-D3(BJ)": 173.7, "ωB97M-V in C-PCM": 162.6}], "agreement": {"margin": 4.0, "all methods": {"on_each_member's_sign": {"agree": 4, "disagree": 0}, "on_each_pair's_order": {"agree": 5, "disagree": 0, "too_close_to_tell": 1}}, "PBE0-D3(BJ) against ωB97M-V": {"on_each_member's_sign": {"agree": 4, "disagree": 0}, "on_each_pair's_order": {"agree": 5, "disagree": 0, "too_close_to_tell": 1}, "mean_difference": -15.7, "mean_absolute_difference_as_percent_of_the_mean_size": 13.0, "mean_absolute_difference_in_changes_between_members_as_percent_of_their_mean_size": 17.2}, "r²SCAN-D4 against ωB97M-V": {"on_each_member's_sign": {"agree": 4, "disagree": 0}, "on_each_pair's_order": {"agree": 5, "disagree": 0, "too_close_to_tell": 1}, "mean_difference": -44.1, "mean_absolute_difference_as_percent_of_the_mean_size": 36.5, "mean_absolute_difference_in_changes_between_members_as_percent_of_their_mean_size": 46.8}, "LC-ωPBE-D3(BJ) against ωB97M-V": {"on_each_member's_sign": {"agree": 4, "disagree": 0}, "on_each_pair's_order": {"agree": 5, "disagree": 0, "too_close_to_tell": 1}, "mean_difference": 19.9, "mean_absolute_difference_as_percent_of_the_mean_size": 16.4, "mean_absolute_difference_in_changes_between_members_as_percent_of_their_mean_size": 25.6}, "ωB97M-V in C-PCM against ωB97M-V": {"on_each_member's_sign": {"agree": 4, "disagree": 0}, "on_each_pair's_order": {"agree": 5, "disagree": 0, "too_close_to_tell": 1}, "mean_difference": 13.2, "mean_absolute_difference_as_percent_of_the_mean_size": 10.9, "mean_absolute_difference_in_changes_between_members_as_percent_of_their_mean_size": 11.8}}}, {"quantity": "the path's highest free energy above the separate reactants at 25 °C, in kJ/mol", "methods_and_checks": ["Each cluster is a free molecule, whose name gives the bond that breaks after a dash, or as atoms 1 and 2 of its SMILES, and one step's rate isn't a film's etch rate. The functionals' values are def2-TZVPD single points by PySCF 2.15.1, in SMD water unless another continuum is named, on B3LYP-D4's structures, which a learned potential proposed, and with B3LYP-D4's vibrations. Any CCSD(T) is Psi4 1.11's DLPNO, with MP2's correction to the basis limit and ωB97M-V's solvation. The separate reactants are the cluster alone, and the etchant with its waters, each at 1 mol/L but for water, which is pure. Every method's barrier is along the path whose top is the lowest found by ωB97M-V, though it may start from a minimum beside that path, and every method's highest free energy is on that same path, which needn't be the lowest by the other methods. These calculations missed their check against measurements. ωB97M-V's barriers are 13 kJ/mol (17%) off on average for molecules in water, and order 49 of 53 clearly different pairs rightly, but its differences are about as far off as the measured ones are large. Against films' etch rates it's 27 kJ/mol (30%) off for Si, Ge and their compounds, and 44 (54%) too low for metals' oxides. It orders only 24 of 35 clear pairs of films rightly, and wrongly makes nitride faster than silica in dilute HF, and Ge slower than Si in H₂O₂.", "In our oxidations by peroxides, ωB97M-V is on average 14 kJ/mol (about 12% of the barrier) above CCSD(T) at 100 highest saddles whose O–O is over 1.7 Å, by up to 49, but on average level with it at 292 shorter ones. So a barrier with a long O–O is probably too high, and its choice between two mechanisms with unlike O–O lengths is unreliable.", "The products' complex is the lowest oxidised form that was found, which may lie further steps beyond the last saddle."], "members": [{"member": "SiH(SiH₃)₂–SiH₃", "ωB97M-V": 108.2, "PBE0-D3(BJ)": 95.0, "r²SCAN-D4": 67.4, "LC-ωPBE-D3(BJ)": 125.2, "CCSD(T)": 110.8, "ωB97M-V in C-PCM": 121.2}, {"member": "SiH(GeH₃)₂–GeH₃", "ωB97M-V": 121.2, "PBE0-D3(BJ)": 106.7, "r²SCAN-D4": 83.9, "LC-ωPBE-D3(BJ)": 141.7, "ωB97M-V in C-PCM": 131.5}, {"member": "GeH(SiH₃)₂–SiH₃", "ωB97M-V": 107.1, "PBE0-D3(BJ)": 92.9, "r²SCAN-D4": 66.7, "LC-ωPBE-D3(BJ)": 123.0, "ωB97M-V in C-PCM": 121.5}, {"member": "GeH(GeH₃)₂–GeH₃", "ωB97M-V": 147.5, "PBE0-D3(BJ)": 126.7, "r²SCAN-D4": 89.4, "LC-ωPBE-D3(BJ)": 173.7, "ωB97M-V in C-PCM": 162.6}], "agreement": {"margin": 4.0, "all methods": {"on_each_member's_sign": {"agree": 4, "disagree": 0}, "on_each_pair's_order": {"agree": 5, "disagree": 0, "too_close_to_tell": 1}}, "PBE0-D3(BJ) against ωB97M-V": {"on_each_member's_sign": {"agree": 4, "disagree": 0}, "on_each_pair's_order": {"agree": 5, "disagree": 0, "too_close_to_tell": 1}, "mean_difference": -15.7, "mean_absolute_difference_as_percent_of_the_mean_size": 13.0, "mean_absolute_difference_in_changes_between_members_as_percent_of_their_mean_size": 17.2}, "r²SCAN-D4 against ωB97M-V": {"on_each_member's_sign": {"agree": 4, "disagree": 0}, "on_each_pair's_order": {"agree": 5, "disagree": 0, "too_close_to_tell": 1}, "mean_difference": -44.1, "mean_absolute_difference_as_percent_of_the_mean_size": 36.5, "mean_absolute_difference_in_changes_between_members_as_percent_of_their_mean_size": 46.8}, "LC-ωPBE-D3(BJ) against ωB97M-V": {"on_each_member's_sign": {"agree": 4, "disagree": 0}, "on_each_pair's_order": {"agree": 5, "disagree": 0, "too_close_to_tell": 1}, "mean_difference": 19.9, "mean_absolute_difference_as_percent_of_the_mean_size": 16.4, "mean_absolute_difference_in_changes_between_members_as_percent_of_their_mean_size": 25.6}, "ωB97M-V in C-PCM against ωB97M-V": {"on_each_member's_sign": {"agree": 4, "disagree": 0}, "on_each_pair's_order": {"agree": 5, "disagree": 0, "too_close_to_tell": 1}, "mean_difference": 13.2, "mean_absolute_difference_as_percent_of_the_mean_size": 10.9, "mean_absolute_difference_in_changes_between_members_as_percent_of_their_mean_size": 11.8}}}, {"quantity": "the free energy of the whole reaction with the neutral reagent, between separate molecules with no explicit water at 25 °C, in kJ/mol", "methods_and_checks": ["Each cluster is a free molecule, whose name gives the bond that breaks after a dash, or as atoms 1 and 2 of its SMILES, and one step's rate isn't a film's etch rate. The functionals' values are def2-TZVPD single points by PySCF 2.15.1, in SMD water unless another continuum is named, on B3LYP-D4's structures, which a learned potential proposed, and with B3LYP-D4's vibrations. Any CCSD(T) is Psi4 1.11's DLPNO, with MP2's correction to the basis limit and ωB97M-V's solvation. The separate reactants are the cluster alone, and the etchant with its waters, each at 1 mol/L but for water, which is pure.", "Against eight measured equilibria, ωB97M-V's net reactions are 28 kJ/mol (109%) too favourable for the four in which HF replaces a borate's OH, and 6 (47%) off on average for the rest."], "members": [{"member": "SiH(SiH₃)₂–SiH₃", "ωB97M-V": -481.3, "PBE0-D3(BJ)": -452.6, "r²SCAN-D4": -458.5, "LC-ωPBE-D3(BJ)": -471.6, "CCSD(T)": -486.4, "ωB97M-V in C-PCM": -481.4}, {"member": "SiH(GeH₃)₂–GeH₃", "ωB97M-V": -411.5, "PBE0-D3(BJ)": -387.6, "r²SCAN-D4": -391.7, "LC-ωPBE-D3(BJ)": -406.1, "CCSD(T)": -415.1, "ωB97M-V in C-PCM": -406.9}, {"member": "GeH(SiH₃)₂–SiH₃", "ωB97M-V": -414.0, "PBE0-D3(BJ)": -390.5, "r²SCAN-D4": -394.1, "LC-ωPBE-D3(BJ)": -408.0, "CCSD(T)": -416.3, "ωB97M-V in C-PCM": -410.8}, {"member": "GeH(GeH₃)₂–GeH₃", "ωB97M-V": -338.7, "PBE0-D3(BJ)": -320.1, "r²SCAN-D4": -322.8, "LC-ωPBE-D3(BJ)": -337.6, "CCSD(T)": -341.5, "ωB97M-V in C-PCM": -329.8}], "agreement": {"margin": 4.0, "all methods": {"on_each_member's_sign": {"agree": 4, "disagree": 0}, "on_each_pair's_order": {"agree": 5, "disagree": 0, "too_close_to_tell": 1}}, "PBE0-D3(BJ) against ωB97M-V": {"on_each_member's_sign": {"agree": 4, "disagree": 0}, "on_each_pair's_order": {"agree": 5, "disagree": 0, "too_close_to_tell": 1}, "mean_difference": 23.7, "mean_absolute_difference_as_percent_of_the_mean_size": 5.8, "mean_absolute_difference_in_changes_between_members_as_percent_of_their_mean_size": 7.1}, "r²SCAN-D4 against ωB97M-V": {"on_each_member's_sign": {"agree": 4, "disagree": 0}, "on_each_pair's_order": {"agree": 5, "disagree": 0, "too_close_to_tell": 1}, "mean_difference": 19.6, "mean_absolute_difference_as_percent_of_the_mean_size": 4.8, "mean_absolute_difference_in_changes_between_members_as_percent_of_their_mean_size": 4.8}, "LC-ωPBE-D3(BJ) against ωB97M-V": {"on_each_member's_sign": {"agree": 4, "disagree": 0}, "on_each_pair's_order": {"agree": 5, "disagree": 0, "too_close_to_tell": 1}, "mean_difference": 5.55, "mean_absolute_difference_as_percent_of_the_mean_size": 1.3, "mean_absolute_difference_in_changes_between_members_as_percent_of_their_mean_size": 6.1}, "CCSD(T) against ωB97M-V": {"on_each_member's_sign": {"agree": 4, "disagree": 0}, "on_each_pair's_order": {"agree": 5, "disagree": 0, "too_close_to_tell": 1}, "mean_difference": -3.45, "mean_absolute_difference_as_percent_of_the_mean_size": 0.8, "mean_absolute_difference_in_changes_between_members_as_percent_of_their_mean_size": 2.1}, "ωB97M-V in C-PCM against ωB97M-V": {"on_each_member's_sign": {"agree": 4, "disagree": 0}, "on_each_pair's_order": {"agree": 5, "disagree": 0, "too_close_to_tell": 1}, "mean_difference": 4.15, "mean_absolute_difference_as_percent_of_the_mean_size": 1.0, "mean_absolute_difference_in_changes_between_members_as_percent_of_their_mean_size": 6.6}}}]}